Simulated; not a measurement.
{"formula": "FeCH3PO3·H2O", "space_group": "P2_1", "property": "electric field gradients and quadrupole couplings", "method": {"name": "r²SCAN+rVV10", "program": "dft", "known_error": "In our tests on 74 crystals, none a known magnet or with a U, 83 quadrupole couplings lay typically 10% from the measured ones, but small ones can be far off, and in four salts with nearly degenerate d orbitals Fe's Mössbauer splittings were mostly 1.6 to 3 times too large."}, "notes": ["The gradients are for atoms at rest. Vzz is the tensor's principal value of largest size. A coupling is the size of eQVzz/h, for the isotope's tabulated quadrupole moment Q (Stone, IAEA, INDC(NDS)-0833, 2021). A site's number counts its element's sites in the structure's order.", "The gradients are those of the magnetic state, whose order, uneven filling of the orbitals or slight distortion can give a site a gradient or an asymmetry that the structure's symmetry forbids. Where it makes a site's atoms differ, the largest is given. An NQR line leaves out the hyperfine field of that order, which would split it.", "Our tests had no ²H. Where water or a CH₃, NH₃ or NH₄ group turns, a measured coupling is an average, and can be far smaller.", "The remaining notes are on the crystal's structure and ground state.", "Without a U, the gap in r²SCAN+rVV10 of a compound with moments on an open d shell can be several times too narrow.", "r²SCAN+rVV10 can choose the wrong magnetic order, or give one to a crystal that really has none."], "caution": "Some of these results are doubtful; see the notes after them.", "values": {"sites": {"Fe": {"Vzz_1e21_V_per_m2": 16.4, "asymmetry": 0.23}, "H1": {"Vzz_1e21_V_per_m2": 2.85, "asymmetry": 0.01, "isotope": "2H", "quadrupole_coupling_size_MHz": 0.197, "highest_NQR_line_MHz": 0.148}, "H2": {"Vzz_1e21_V_per_m2": 3.86, "asymmetry": 0.08, "isotope": "2H", "quadrupole_coupling_size_MHz": 0.267, "highest_NQR_line_MHz": 0.206}, "H3": {"Vzz_1e21_V_per_m2": 2.82, "asymmetry": 0.02, "isotope": "2H", "quadrupole_coupling_size_MHz": 0.195, "highest_NQR_line_MHz": 0.147}, "H4": {"Vzz_1e21_V_per_m2": 3.72, "asymmetry": 0.09, "isotope": "2H", "quadrupole_coupling_size_MHz": 0.257, "highest_NQR_line_MHz": 0.199}, "H5": {"Vzz_1e21_V_per_m2": 2.86, "asymmetry": 0.01, "isotope": "2H", "quadrupole_coupling_size_MHz": 0.198, "highest_NQR_line_MHz": 0.149}, "C": {"Vzz_1e21_V_per_m2": 0.107, "asymmetry": 1.0}, "P": {"Vzz_1e21_V_per_m2": -3.04, "asymmetry": 0.81}, "O1": {"Vzz_1e21_V_per_m2": 7.39, "asymmetry": 0.51, "Vzz_axis": "towards a neighbouring P", "isotope": "17O", "quadrupole_coupling_size_MHz": 4.57, "highest_NQR_line_MHz": 1.31}, "O2": {"Vzz_1e21_V_per_m2": -13.3, "asymmetry": 0.81, "Vzz_axis": "at 84° to the line to its nearest atom, an H", "isotope": "17O", "quadrupole_coupling_size_MHz": 8.21, "highest_NQR_line_MHz": 2.24}, "O3": {"Vzz_1e21_V_per_m2": 7.93, "asymmetry": 0.24, "Vzz_axis": "towards a neighbouring P", "isotope": "17O", "quadrupole_coupling_size_MHz": 4.91, "highest_NQR_line_MHz": 1.46}, "O4": {"Vzz_1e21_V_per_m2": 7.93, "asymmetry": 0.26, "Vzz_axis": "towards a neighbouring P", "isotope": "17O", "quadrupole_coupling_size_MHz": 4.91, "highest_NQR_line_MHz": 1.45}}}, "structure": {"cell": {"a": 5.662, "b": 4.751, "c": 8.596, "beta": 90.47}, "sites": [["Fe", "2a", 0.2458, 0, 0.4737], ["H", "2a", 0.0804, 0.4263, 0.9465], ["H", "2a", 0.0866, 0.3939, 0.2861], ["H", "2a", 0.2536, 0.1203, 0.9115], ["H", "2a", 0.3571, 0.4511, 0.2976], ["H", "2a", 0.3925, 0.444, 0.9623], ["C", "2a", 0.2458, 0.3485, 0.8986], ["P", "2a", 0.2614, 0.4364, 0.697], ["O", "2a", 0.0533, 0.287, 0.6106], ["O", "2a", 0.2401, 0.3025, 0.2835], ["O", "2a", 0.2543, 0.7526, 0.6782], ["O", "2a", 0.4868, 0.2978, 0.6288]], "relaxed_in": "r²SCAN+rVV10", "starting_structure": "a calculated one from the Materials Project"}, "ground_state": {"method": "r²SCAN+rVV10", "program": "dft", "energy_above_hull_meV_per_atom": 44, "magnetic_order": "antiferromagnetic"}, "notes_on_the_results": {"notes": ["By Löwdin's projections, O2's p orbital along the axis of Vzz holds 1.93 electrons, and the two across it 1.57 each on average; O3's p orbital along the axis of Vzz holds 1.58 electrons, and the two across it 1.78 each on average; O4's p orbital along the axis of Vzz holds 1.58 electrons, and the two across it 1.79 each on average. These counts move charge from anions to cations, so they compare only between sites with like neighbours, and to about 0.03 electron. In our tests such counts followed large changes of a gradient, but not always those of about 10%.", "Where the asymmetry is near 1, Vzz's sign and axis say little.", "The remaining notes are on the crystal's structure and ground state.", "The crystal's relaxation began in space group Pc with 24 atoms in the primitive cell, and didn't keep that symmetry."]}, "run_times": {"this_property": ["r²SCAN+rVV10 single point with electric field gradients (48 atoms, 96 k-points, spin-polarised): 4.1 min on 16 vCPUs (AMD EPYC).", "r²SCAN+rVV10 single point (48 atoms, 96 k-points, spin-polarised): 3.8 min on 16 vCPUs (AMD EPYC).", "Together these used 2.1 vCPU-hours."]}}